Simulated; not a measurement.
{"formula": "RbWCl6", "space_group": "C2/c", "property": "electric field gradients and quadrupole couplings", "method": {"name": "r²SCAN+U+rVV10 (U = 3 eV on W)", "program": "dft", "known_error": "In our tests on 74 crystals, none a known magnet or with a U, 83 quadrupole couplings lay typically 10% from the measured ones, but small ones can be far off, and in four salts with nearly degenerate d orbitals Fe's Mössbauer splittings were mostly 1.6 to 3 times too large."}, "notes": ["The gradients are for atoms at rest. Vzz is the tensor's principal value of largest size. A coupling is the size of eQVzz/h, for the isotope's tabulated quadrupole moment Q (Stone, IAEA, INDC(NDS)-0833, 2021). A site's number counts its element's sites in the structure's order.", "Spin–orbit coupling is left out, which can move the gradients at and beside W. In our tests it moved some heavy elements' by next to nothing, and Bi's in Bi₂Se₃ by over half.", "We haven't compared a gradient at W with measurement, so the known error doesn't cover it.", "The gradients are those of the magnetic state, whose order, uneven filling of the orbitals or slight distortion can give a site a gradient or an asymmetry that the structure's symmetry forbids. Where it makes a site's atoms differ, the largest is given. An NQR line leaves out the hyperfine field of that order, which would split it.", "The remaining notes are on the crystal's structure and ground state.", "The magnetic orders were compared without spin–orbit coupling, which is strong on W, and can change which is lowest.", "r²SCAN+U+rVV10 can choose the wrong magnetic order, or give one to a crystal that really has none.", "A U can give moments to a compound with one d electron that really has none, as it does the metal SrVO₃, and VO₂, whose ions really pair."], "caution": "Some of these results are doubtful; see the notes after them.", "values": {"sites": {"Rb": {"Vzz_1e21_V_per_m2": -1.27, "asymmetry": 0.83, "isotope": "87Rb", "quadrupole_coupling_size_MHz": 4.08, "highest_NQR_line_MHz": 2.26}, "W": {"Vzz_1e21_V_per_m2": 28.1, "asymmetry": 0.62}, "Cl1": {"Vzz_1e21_V_per_m2": 11.7, "asymmetry": 0.14, "Vzz_axis": "towards a neighbouring W", "isotope": "35Cl", "quadrupole_coupling_size_MHz": 23.1, "highest_NQR_line_MHz": 11.6}, "Cl2": {"Vzz_1e21_V_per_m2": 12.2, "asymmetry": 0.36, "Vzz_axis": "towards a neighbouring W", "isotope": "35Cl", "quadrupole_coupling_size_MHz": 24.0, "highest_NQR_line_MHz": 12.3}, "Cl3": {"Vzz_1e21_V_per_m2": 12.6, "asymmetry": 0.34, "Vzz_axis": "towards a neighbouring W", "isotope": "35Cl", "quadrupole_coupling_size_MHz": 24.9, "highest_NQR_line_MHz": 12.7}}}, "structure": {"cell": {"a": 11.672, "b": 6.167, "c": 11.938, "beta": 101.61}, "sites": [["Rb", "4e", 0, 0.0956, 0.25], ["W", "4c", 0.25, 0.25, 0], ["Cl", "8f", 0.0783, 0.4003, 0.8962], ["Cl", "8f", 0.1475, 0.0613, 0.535], ["Cl", "8f", 0.2126, 0.4101, 0.1678]], "relaxed_in": "r²SCAN+U+rVV10 (U = 3 eV on W)", "starting_structure": "a calculated one from the Materials Project"}, "ground_state": {"method": "r²SCAN+U+rVV10", "program": "dft", "energy_above_hull_meV_per_atom": 0, "magnetic_order": "antiferromagnetic", "kind_of_order_is_decided_in_this_method": false}, "notes_on_the_results": {"notes": ["By Löwdin's projections, Cl1's p orbital along the axis of Vzz holds 1.66 electrons, and the two across it 1.85 each on average; Cl2's p orbital along the axis of Vzz holds 1.66 electrons, and the two across it 1.87 each on average; Cl3's p orbital along the axis of Vzz holds 1.66 electrons, and the two across it 1.88 each on average. These counts move charge from anions to cations, so they compare only between sites with like neighbours, and to about 0.03 electron. In our tests such counts followed large changes of a gradient, but not always those of about 10%.", "Where the asymmetry is near 1, Vzz's sign and axis say little.", "The remaining notes are on the crystal's structure and ground state.", "The magnetic order is undecided, since the lowest states are too close to rank with confidence.", "The gap depends on the order: in r²SCAN+U+rVV10 and on the same k-points, another state, with a net moment of 1.0 μB per formula unit, has a gap that is 0.16 eV narrower.", "The electrons with a U may settle in several states, and this is the lowest that a search found in this cell.", "The gap in r²SCAN+U+rVV10 may be too narrow, but a U on Mo or W can also open a gap in a crystal that is really a metal."]}, "run_times": {"this_property": ["r²SCAN+U+rVV10 single point with electric field gradients (16 atoms, 98 k-points, spin-polarised): 72 s on 16 vCPUs (Intel Xeon).", "r²SCAN+U+rVV10 single point (16 atoms, 98 k-points, spin-polarised): 88 s on 16 vCPUs (Intel Xeon).", "Together these used 43 vCPU-minutes."]}}